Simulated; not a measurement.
{"formula": "RbPSe6", "space_group": "Pca2_1", "property": "relaxed structure and ground state", "method": {"name": "BLYP", "program": "dft", "in_general": "The crystal is relaxed with density functional theory in a plane-wave PAW code, using BLYP, a GGA functional, with spin. DFT starts from a learned potential's guess (PET-MAD or PET-OMat) where that lies near the starting structure, and from the starting structure too where the guess goes far. A few collinear magnetic orders are tried wherever a moment survives, and the relaxation keeps the starting symmetry unless such an order lowers it. All this is at 0 K, for perfectly ordered crystals, without zero-point energy, spin–orbit coupling, a Hubbard U or long-range dispersion forces."}, "values": {"volume_Å3_per_atom": 57.85, "density_g_per_cm3": 2.12, "formation_energy_eV_per_atom": -0.341, "band_gap_eV": 1.65, "least_direct_gap_eV": 1.65, "magnetic_order": "none"}, "structure": {"cell": {"a": 12.974, "b": 10.969, "c": 13.008}, "sites": [["Rb", "4a", 0.107, 0.0514, 0], ["P", "4a", 0.1617, 0.8743, 0.3367], ["Se", "4a", 0.0732, 0.7886, 0.1928], ["Se", "4a", 0.1048, 0.1752, 0.7253], ["Se", "4a", 0.1287, 0.0672, 0.3575], ["Se", "4a", 0.1434, 0.9785, 0.6387], ["Se", "4a", 0.1545, 0.7548, 0.4701], ["Se", "4a", 0.1698, 0.8357, 0.7778]], "relaxed_in": "BLYP", "starting_structure": "a measured one from the Crystallography Open Database", "before_relaxation": {"space_group": "Pca2_1", "cell": {"a": 11.776, "b": 6.858, "c": 11.46}, "sites": [["Rb", "4a", 0.1322, 0.19, 0], ["P", "4a", 0.166, 0.7753, 0.3067], ["Se", "4a", 0.0851, 0.679, 0.1334], ["Se", "4a", 0.103, 0.256, 0.6888], ["Se", "4a", 0.126, 0.0779, 0.3351], ["Se", "4a", 0.1291, 0.9362, 0.6114], ["Se", "4a", 0.1344, 0.5654, 0.4426], ["Se", "4a", 0.1461, 0.7378, 0.7781]]}}, "measured": ["The calculation began from the structure of COD 4310931 (Chung et al., Inorganic Chemistry, 2004, doi:10.1021/ic035448q)."], "notes_on_the_results": {"notes": ["Relaxed RbPSe₆: space group Pca2_1, 32 atoms in the primitive cell, 57.85 Å³ per atom, 2.12 g/cm³", "Neighbours: Rb has 8 Se at 3.73 to 4.02 Å [1 more Se at 4.51 Å]. P has 4 Se (2 at 2.18, 1 at 2.35 and 1 at 2.39 Å). Se1 and Se6 have 1 Se at 2.38 to 2.42 Å, 1 P at 2.35 to 2.39 Å (Se–Se–P 105°) and 1 Rb at 3.82 to 3.85 Å. Se2 has 2 Se at 2.38 and 2.48 Å (105° apart) and 1 Rb at 3.82 Å. Se3 has 1 P at 2.18 Å and 2 Rb at 3.81 and 3.90 Å. Se4 has 2 Se at 2.42 and 2.48 Å (105° apart) and 2 Rb at 3.73 and 3.79 Å. Se5 has 1 P at 2.18 Å and 1 Rb at 4.02 Å. The shortest Rb–P distance is 4.16 Å.", "The strongest bonds, judged by their lengths, form layers, and the shortest contact between those is Se–Se at 7.20 Å.", "DFT ends in this structure from a learned potential's guess, which lay near the starting structure.", "Formation energy: −0.341 eV per atom, from bcc Rb (space group Im-3m), black P (space group Cmce; measured enthalpies usually start from red P or else from white P, which lies higher) and trigonal Se (space group P3_121).", "Magnetism: no moments survive from a start with parallel spins.", "Band gap (BLYP): 1.65 eV, direct, at Γ. The valence bands are as high at the zone-boundary point k = (0, 0.5, 0), to within 0.01 eV. Here k is in the reciprocal axes of the conventional cell."]}, "run_times": {"this_calculation": ["The learned potential PET-MAD, first guess at the structure, which DFT may not use (32 atoms): 13 s on 4 vCPUs (AMD EPYC).", "BLYP single point (32 atoms, 12 k-points, spin-polarised): 56 s on 4 vCPUs (AMD EPYC).", "BLYP relaxation, 3 runs (32 atoms): from 14 s (8 k-points, 2 steps) to 3.0 min (12 k-points, 27 steps) on 16 vCPUs (AMD EPYC), summing to 3.8 min.", "BLYP single point with band energies, 2 runs (32 atoms, 8 k-points): 26 s (bands at 15 k-points) and 41 s (bands at 34 k-points) on 16 vCPUs (AMD EPYC).", "Together these used 83 vCPU-minutes."]}}